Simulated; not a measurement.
{"formula": "FeO3", "space_group": "C2/m", "property": "a calculation that gave no result", "of": {"calculation": "the electrons' response", "settings": {"functional": "hse06"}}, "method": {"name": "the electrons' response in HSE06, for the crystal as relaxed in r²SCAN+U+rVV10 (U = 2.5 eV on Fe)", "program": "dft"}, "notes": ["The remaining notes are on the crystal's structure and ground state.", "A non-collinear magnetic order, of which none was calculated, may be lower.", "In our tests on oxides, the gap in r²SCAN with a U missed measured ones by 0.5 eV on average, and was about as often too wide as too narrow.", "r²SCAN+U+rVV10 can choose the wrong magnetic order, or give one to a crystal that really has none."], "caution": "The crystal's structure or ground state is in some doubt; see the notes after the results.", "structure": {"cell": {"a": 14.642, "b": 2.746, "c": 5.381, "beta": 84.79}, "sites": [["Fe", "4i", 0.1879, 0, 0.3425], ["O", "4i", -0.0085, 0, 0.1115], ["O", "4i", 0.3232, 0, 0.4191], ["O", "4i", 0.3259, 0, 0.8651]], "relaxed_in": "r²SCAN+U+rVV10 (U = 2.5 eV on Fe)", "starting_structure": "a calculated one from the Alexandria database"}, "ground_state": {"method": "r²SCAN+U+rVV10", "program": "dft", "energy_above_hull_meV_per_atom": 288, "magnetic_order": "antiferromagnetic"}, "notes_on_the_results": {"notes": ["The electrons settled in another magnetic state.", "The remaining notes are on the crystal's structure and ground state.", "The crystal's relaxation moved far from the starting structure.", "The crystal holds O₂ or O₃ units that are hardly reduced. They gain from oxygen's fitted energy without having reacted, so it looks more stable than it is.", "In its magnetic order, a distortion strains the crystal by up to 0.3%, which is averaged out in the structure that is given."]}, "run_times": {"this_calculation": ["HSE06 single point (16 atoms, 48 k-points, spin-polarised): 5.2 min on 16 vCPUs (AMD EPYC).", "HSE06 DFPT permittivity and Born charges with their ground state (16 atoms, 48 k-points, 288-point k-mesh for the field's response in a reduced basis, 12-point k-mesh for the exact exchange in that response, spin-polarised): 78 min on 32 vCPUs (AMD EPYC).", "Together these used 43 vCPU-hours."]}}